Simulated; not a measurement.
{"formula": "Sc4Mg3Ga", "space_group": "P4/mmm", "property": "electric field gradients and quadrupole couplings", "method": {"name": "r²SCAN", "program": "dft", "known_error": "In our tests on 74 crystals, none a known magnet or with a U, 83 quadrupole couplings lay typically 10% from the measured ones, but small ones can be far off, and in four salts with nearly degenerate d orbitals Fe's Mössbauer splittings were mostly 1.6 to 3 times too large."}, "notes": ["The gradients are for atoms at rest. Vzz is the tensor's principal value of largest size. A coupling is the size of eQVzz/h, for the isotope's tabulated quadrupole moment Q (Stone, IAEA, INDC(NDS)-0833, 2021). A site's number counts its element's sites in the structure's order."], "caution": "The crystal's structure or ground state is in some doubt; see the notes after the results.", "values": {"sites": {"Sc1": {"Vzz_1e21_V_per_m2": 0.5, "asymmetry": 0.1, "isotope": "45Sc", "quadrupole_coupling_size_MHz": 2.64, "highest_NQR_line_MHz": 0.565}, "Sc2": {"Vzz_1e21_V_per_m2": -0.42, "asymmetry": 0.14, "isotope": "45Sc", "quadrupole_coupling_size_MHz": 2.25, "highest_NQR_line_MHz": 0.482}, "Mg1": {"Vzz_1e21_V_per_m2": -0.2, "asymmetry": 0.01, "isotope": "25Mg", "quadrupole_coupling_size_MHz": 0.956, "highest_NQR_line_MHz": 0.287}, "Mg2": {"Vzz_1e21_V_per_m2": 0.53, "asymmetry": 0.0, "isotope": "25Mg", "quadrupole_coupling_size_MHz": 2.55, "highest_NQR_line_MHz": 0.765}, "Ga": {"Vzz_1e21_V_per_m2": -3.08, "asymmetry": 0.06, "Vzz_axis": "along c", "isotope": "69Ga", "quadrupole_coupling_size_MHz": 12.7, "highest_NQR_line_MHz": 6.37}}}, "structure": {"cell": {"a": 3.488, "c": 14.463}, "sites": [["Sc", "2g", 0, 0, 0.1324], ["Sc", "2g", 0, 0, 0.3905], ["Mg", "1c", 0.5, 0.5, 0], ["Mg", "2h", 0.5, 0.5, 0.2595], ["Ga", "1d", 0.5, 0.5, 0.5]], "relaxed_in": "r²SCAN", "starting_structure": "a calculated one from the Alexandria database"}, "ground_state": {"method": "r²SCAN", "program": "dft", "energy_above_hull_meV_per_atom": 27, "magnetic_order": "ferromagnetic", "kind_of_order_is_decided_in_this_method": false}, "notes_on_the_results": {"notes": ["By Löwdin's projections, Ga's p orbital along the axis of Vzz holds 1.10 electrons, and the two across it 0.86 each on average. These counts move charge from anions to cations, so they compare only between sites with like neighbours, and to about 0.03 electron. In our tests such counts followed large changes of a gradient, but not always those of about 10%.", "At Sc1, Sc2, Mg1 and Mg2, a coarser mesh of k-points may change the gradient by up to a quarter, or by 0.04 × 10²¹ V/m² where it is small.", "The gradients are those of the magnetic state, whose order, uneven filling of the orbitals or slight distortion can give a site a gradient or an asymmetry that the structure's symmetry forbids. Where it makes a site's atoms differ, the largest is given. Vzz runs from −0.42 to −0.39 at Sc2. An NQR line leaves out the hyperfine field of that order, which would split it.", "The remaining notes are on the crystal's structure and ground state.", "The magnetic order is undecided, since the lowest states are too close to rank with confidence. DFT often gives a metal weak moments that the real one lacks, so this one's may not be real."]}, "run_times": {"this_property": ["r²SCAN single point with electric field gradients, 2 runs (16 atoms, spin-polarised): 55 s (264 k-points) and 2.1 min (486 k-points) on 16 vCPUs (AMD EPYC).", "r²SCAN single point (16 atoms, 256 k-points, spin-polarised): 76 s on 16 vCPUs (AMD EPYC).", "Together these used 68 vCPU-minutes."]}}